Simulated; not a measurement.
{"formula": "SiBr4", "space_group": "P2_1/c", "property": "orbital make-up of the electronic states", "method": {"name": "r²SCAN+rVV10, with Löwdin's projections of the states", "program": "our DFT code", "known_error": "In our tests on 61 crystals, our DFT code and VASP agreed within 0.05 eV on a centre and 1 point on a share nine times in ten, but another choice of orbitals often changes a share by 10 to 60% of itself, and typically moves a centre by 0.1 eV, or by 0.3 for an early metal's d and 0.7 for a metal's p."}, "notes": ["Our DFT code projects the states on free atoms' orbitals, made orthogonal by Löwdin's method, and our own script averages over energy, so counts and shares are approximate.", "A shell's centre is the mean energy of the middle 80% of its filled states, over all its element's atoms, and its marks are the means around their 10% and 90% points. Its count includes its share of the bonds, so a formally empty shell has one too.", "Energies are from the valence-band top, and states are counted down to −17 eV. A shell may have gaps between its marks, so its centre is a mean and needn't be a level. Weight in a distant band can pull a mark far out, and the centre too.", "The shares of the highest filled and the lowest empty state are means over any states that are degenerate with them. Those within 0.3 eV can differ, since a flatter band nearby can outweigh that state.", "These states are calculated without spin–orbit coupling, which would split Br 4p.", "The remaining notes are on the crystal's structure and ground state.", "In a crystal of molecules, the gap in r²SCAN+rVV10 was typically 35 to 45% narrower than by G₀W₀ in our tests."], "caution": "Some of these results are doubtful; see the notes after them.", "structure": {"cell": {"a": 9.997, "b": 6.639, "c": 10.096, "beta": 102.11}, "sites": [["Si", "4e", 0.2515, 0.0746, 0.1382], ["Br", "4e", 0.0788, 0.5801, 0.6973], ["Br", "4e", 0.1929, 0.1126, 0.5828], ["Br", "4e", 0.3044, 0.5813, 0.4645], ["Br", "4e", 0.4287, 0.0711, 0.3087]], "relaxed_in": "r²SCAN+rVV10", "starting_structure": "a measured one from the Crystallography Open Database"}, "values": {"filled_shells": {"Si 3p": {"electrons_per_atom": 2.1, "centre_eV": null, "lower_mark_eV": null, "upper_mark_eV": -3.0}, "Br 4p": {"electrons_per_atom": 5.3, "centre_eV": -1.51, "lower_mark_eV": -4.1, "upper_mark_eV": -0.2}}, "shares_within_0.3_eV_of_the_valence_band_top_percent": {"Br 4p": 99}, "shares_within_0.3_eV_of_the_conduction_band_bottom_percent": {"Br 4p": 46, "Si 3p": 1, "the rest": 52}, "shares_of_the_highest_filled_state_percent": {"Br 4p": 100}, "shares_of_the_lowest_empty_state_percent": {"Br 4p": 41, "Si 3p": 1, "the rest": 58}}, "ground_state": {"method": "r²SCAN+rVV10", "program": "our DFT code", "energy_above_hull_meV_per_atom": 0, "magnetic_order": "none"}, "notes_on_the_results": {"notes": ["Part of Si 3p lies far down, among the s bands, which pull its lower mark down to −14.0 eV, and can pull its centre too, which comes out at −6.40 eV, so neither is given as a value.", "The rest of the states lies in shells that aren't named, such as most elements' outer s, or in no orbital, as between the atoms. At the conduction-band bottom it is so large that the named shells are a poor description."]}, "run_times": {"this_property": ["Our DFT code, r²SCAN+rVV10 single point with density of states (20 atoms, 36 k-points, 324-point k-mesh for the density of states): 49 s on 16 vCPUs (AMD EPYC)."]}}